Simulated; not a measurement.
{"formula": "Y2Mn2Co15", "space_group": "R-3m", "property": "relaxed structure and formation energy", "method": {"name": "r²SCAN", "program": "dft", "known_error": "On magnetic metals in our tests, it missed measured formation enthalpies by 0.08 eV per atom and volumes by 2% on average. Its competing phases and elements may have used any of our builds. Put on one zero, their energies agreed within 0.13 meV per atom in nine of ten, but about one magnetic run in fifty ended in another state."}, "notes": ["A learned potential took the relaxation's first steps, and DFT finished it. No distortion of lower symmetry was looked for, except any that an order of spins or orbitals brings, so the crystal may be unstable against one.", "The hull is built from a list of measured and predicted phases of these elements, in the same method. Most of those were relaxed by a learned potential and then loosely by DFT, which in a few left the potential's cell as it was.", "In our tests the cohesive energies of 22 transition metals missed by 0.4 eV per atom on average, and a compound carries its elements' errors in proportion.", "The states at the Fermi level are averaged over about 0.1 eV.", "A label such as Co1 counts that element's sites, in the structure's order.", "The formation energy is relative to hcp Y (ferromagnetic in r²SCAN, unlike the real metal; the moments lower that metal by about 40 meV per Y atom), antiferromagnetic δ-Mn (lower in r²SCAN than its usual form) and ferromagnetic fcc Co (lower in r²SCAN than its usual form).", "Our list of phases has no other structure of this formula, so none was compared.", "r²SCAN puts the magnetic metals Cr, Fe and Co too low in energy beside many of their compounds, so one that has been made can seem unstable, most of all where that element is among its competing phases. In our tests, the formation energies of CoSb, Co₂P, Zr₂Co, HfCo₂, FeGe, FeSi and Cr₃Si lay about 0.1 to 0.2 eV per atom above measured ones, but those of Pt's alloys with Cr or Fe (CrPt₃, FePt, FePt₃ and Fe₃Pt) lay about as far below.", "r²SCAN can give a metal moments that are too large, or that the real one lacks, and can choose the wrong order."], "values": {"formation_energy_eV_per_atom": -0.107, "energy_above_hull_meV_per_atom": 2, "cohesive_energy_eV_per_atom": 4.61, "band_gap_eV": 0.0, "states_at_fermi_level_per_eV_per_atom": 0.58, "unenhanced_sommerfeld_coefficient_mJ_per_K2_per_mol_of_atoms": 1.37, "density_g_per_cm3": 7.95, "volume_Å3_per_atom": 12.87, "magnetic_order": "ferromagnetic", "kind_of_order_is_decided_in_this_method": true, "net_moment_μB_per_formula_unit": 31.49, "dimensions_of_bonding": 3, "is_polar": false, "nearest_neighbours_Å": {"Co–Co": 2.38, "Mn–Co": 2.52, "Y–Co": 2.89}, "neighbours": {"Y": "18 Co at 2.89 to 3.28 Å, 1 Mn at 2.98 Å and 1 Y at 3.66 Å", "Mn": "12 Co (3 at 2.52, 3 at 2.62 and 6 at 2.70 Å), 1 Mn at 2.55 Å and 1 Y at 2.98 Å", "Co1": "8 Co (4 at 2.38 and 4 at 2.43 Å), 2 Mn at 2.52 Å and 2 Y at 3.28 Å [icosahedron]", "Co2": "8 Co (4 at 2.38, 2 at 2.55 and 2 at 2.56 Å), 2 Mn at 2.70 Å and 2 Y at 3.01 Å [distorted icosahedron]", "Co3": "8 Co at 2.41 to 2.56 Å, 1 Mn at 2.62 Å and 3 Y (1 at 2.89, 1 at 3.13 and 1 at 3.17 Å) [distorted icosahedron]"}, "lowest_mixture_of_other_formulas": [{"formula": "YCo11", "space_group": "I4_1/amd", "share_of_atoms": 0.429, "formation_energy_eV_per_atom": -0.06, "structure_is_from": "our own calculations"}, {"formula": "MnCo2", "space_group": "Cmmm", "share_of_atoms": 0.316, "formation_energy_eV_per_atom": -0.151, "structure_is_from": "our own calculations"}, {"formula": "Y3Co8", "space_group": "Im-3m", "share_of_atoms": 0.255, "formation_energy_eV_per_atom": -0.14, "structure_is_by_analogy": true}], "energy_above_that_mixture_meV_per_atom": 2}, "structure": {"cell": {"a": 8.345, "c": 12.166}, "sites": [["Y", "6c", 0, 0, 0.3497], ["Mn", "6c", 0, 0, 0.1047], ["Co", "9d", 0.5, 0, 0.5], ["Co", "18f", 0.2847, 0, 0], ["Co", "18h", 0.1648, 0.8352, 0.4837]], "relaxed_in": "r²SCAN", "before_relaxation": {"source": "a calculated one from the Alexandria database", "space_group": "R-3m", "cell": {"a": 8.349, "c": 12.188}, "sites": [["Y", "6c", 0, 0, 0.3482], ["Mn", "6c", 0, 0, 0.1044], ["Co", "9d", 0.5, 0, 0.5], ["Co", "18f", 0.2873, 0, 0], ["Co", "18h", 0.1658, 0.8342, 0.485]]}}, "notes_on_the_results": {"notes": ["The relaxed crystal is itself among the listed phases, one from Alexandria."]}, "run_times": {"relaxation_and_ground_state": ["The learned potential PET-OMat, first guess at the structure, which DFT may not use (19 atoms): 10 s on 4 vCPUs (AMD EPYC).", "r²SCAN single point, 9 runs (19 atoms, spin-polarised): from 22 s (175 k-points, light settings) to 96 s (400 k-points) on 4 vCPUs, summing to 7.8 min.", "r²SCAN single point, 5 runs (spin-polarised, light settings): from 14 s (19 atoms, 175 k-points) to 76 s (38 atoms, 98 k-points) on 16 vCPUs, summing to 3.5 min.", "r²SCAN single point (38 atoms, 98 k-points, spin-polarised, light settings): 4 s on one H100 GPU.", "r²SCAN relaxation (19 atoms, 175 k-points, spin-polarised, 5 steps): 4 s on one H100 GPU.", "r²SCAN relaxation, 2 runs (19 atoms, 175 k-points, spin-polarised): 34 s (7 steps) and 64 s (12 steps) on 16 vCPUs (AMD EPYC).", "r²SCAN single point, with its SCF unconverged (19 atoms, 175 k-points, spin-polarised, light settings): 14 min on 4 vCPUs (Intel Xeon Platinum 8175M).", "r²SCAN single point (19 atoms, 175 k-points, spin-polarised, light settings): 4.4 min on 16 vCPUs (AMD EPYC).", "r²SCAN single point with band energies (19 atoms, 400 k-points, bands at 110 k-points, spin-polarised): 45 s on 16 vCPUs (AMD EPYC).", "Together these used 4.2 vCPU-hours and 9 s of an H100."]}}